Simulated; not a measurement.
{"formula": "Ta2Ni", "space_group": "Fmmm", "property": "orbital make-up of the electronic states", "method": {"name": "r²SCAN, with Löwdin's projections of the states", "program": "our DFT code", "known_error": "In our tests on 61 crystals, our DFT code and VASP agreed within 0.05 eV on a centre and 1 point on a share nine times in ten, but another choice of orbitals often changes a share by 10 to 60% of itself, and typically moves a centre by 0.1 eV, or by 0.3 for an early metal's d and 0.7 for a metal's p."}, "notes": ["Our DFT code projects the states on free atoms' orbitals, made orthogonal by Löwdin's method, and our own script averages over energy, so counts and shares are approximate.", "A shell's centre is the mean energy of the middle 80% of its filled states, over all its element's atoms, and its marks are the means around their 10% and 90% points. Its count includes its share of the bonds, so a formally empty shell has one too.", "Energies are from the Fermi level, and states are counted down to −12 eV, or −17 for Ta 5d. A shell may have gaps between its marks, so its centre is a mean and needn't be a level. Weight in a distant band can pull a mark far out, and the centre too.", "Densities of states are of both spins, and are converged to about 5%, except beside narrow peaks and in dips. Those at the Fermi level are averaged over about 0.1 eV, so beside a steep edge they take in its tail.", "The rest of the states lies in shells that aren't named, such as most elements' outer s, or in no orbital, as between the atoms. Most metals' empty p shells aren't projected on, so their neighbours' counts and shares take in part of that weight.", "These states are calculated without spin–orbit coupling, which would split Ta 5d."], "structure": {"cell": {"a": 3.631, "b": 4.199, "c": 12.118}, "sites": [["Ta", "8i", 0, 0, 0.3451], ["Ni", "4a", 0, 0, 0]], "relaxed_in": "r²SCAN", "starting_structure": "a guess, made by putting other elements into a structure that a learned potential had relaxed, and scaling its cell"}, "values": {"filled_shells": {"Ta 5d": {"electrons_per_atom": 4.1, "centre_eV": -2.24, "lower_mark_eV": -4.5, "upper_mark_eV": -0.4}, "Ni 3d": {"electrons_per_atom": 8.8, "centre_eV": -2.26, "lower_mark_eV": -3.7, "upper_mark_eV": -0.9}}, "states_at_the_fermi_level_per_eV_per_atom": 0.82, "mean_states_per_eV_per_atom_in_ranges_from_the_fermi_level": {"−1.5 to 0 eV": 1.21, "−0.3 to 0 eV": 0.94, "0 to 0.3 eV": 0.83, "0 to 1.5 eV": 0.68}, "shares_at_the_fermi_level_percent": {"Ta 5d": 67, "Ni 3d": 21, "the rest": 12}, "states_at_the_fermi_level_per_eV_per_atom_of_its_element": {"Ta 5d": 0.83, "Ni 3d": 0.52}}, "ground_state": {"method": "r²SCAN", "program": "our DFT code", "energy_above_hull_meV_per_atom": 160, "magnetic_order": "none"}, "notes_on_the_results": {"notes": ["Within 1.5 eV of the Fermi level the density of states, per eV and atom and averaged over about 0.1 eV, is highest (1.76) at the lower end of that range. Within 1.5 eV of the Fermi level it is lowest (0.52) at +0.90 eV.", "The remaining notes are on the crystal's structure and ground state.", "The crystal lies 160 meV per atom above another structure of this formula, a measured one (COD 1524530) in space group I4/mcm."]}, "run_times": {"this_property": ["Our DFT code, r²SCAN single point with density of states (3 atoms, 13×13×13 k-mesh, 24×24×24 k-mesh for the density of states): 19 s on 16 vCPUs (Intel Xeon)."]}}